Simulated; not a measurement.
{"formula": "TlCuThTe3", "space_group": "Cmcm", "property": "electric field gradients and quadrupole couplings", "method": {"name": "r²SCAN+rVV10", "program": "dft", "known_error": "In our tests on 74 crystals, 83 quadrupole couplings of various elements lay typically 10% from the measured ones, and within 25% four times in five, though small ones can be far off."}, "notes": ["The gradients are for atoms at rest. Vzz is the tensor's principal value of largest size. A coupling is the size of eQVzz/h, for the isotope's tabulated quadrupole moment Q (Stone, IAEA, INDC(NDS)-0833, 2021). A site's number counts its element's sites in the structure's order.", "Spin–orbit coupling is left out, which can move the gradients at and beside Tl, Th and Te. In our tests it moved some heavy elements' by next to nothing, and Bi's in Bi₂Se₃ by over half.", "We haven't compared a gradient at Tl and Th with measurement, so the known error doesn't cover it.", "The remaining notes are on the crystal's structure and ground state.", "r²SCAN+rVV10 puts Cu's and Ag's filled d levels too high, so such a compound's gap is typically 0.6 to 1.1 eV too narrow, and can close."], "caution": "Some of these results are doubtful; see the notes after them.", "structure": {"cell": {"a": 4.366, "b": 15.174, "c": 11.509}, "sites": [["Tl", "4c", 0, 0.2483, 0.25], ["Cu", "4c", 0, 0.5316, 0.25], ["Th", "4a", 0, 0, 0], ["Te", "4c", 0, 0.927, 0.25], ["Te", "8f", 0, 0.3623, 0.5686]], "relaxed_in": "r²SCAN+rVV10", "starting_structure": "a calculated one from the Open Quantum Materials Database"}, "values": {"sites": {"Tl": {"Vzz_1e21_V_per_m2": -4.68, "asymmetry": 0.62}, "Cu": {"Vzz_1e21_V_per_m2": -0.28, "asymmetry": 0.8, "Vzz_axis": "along a", "isotope": "63Cu", "quadrupole_coupling_size_MHz": 1.5, "highest_NQR_line_MHz": 0.827}, "Th": {"Vzz_1e21_V_per_m2": 1.7, "asymmetry": 0.3, "isotope": "229Th", "quadrupole_coupling_size_MHz": 128, "highest_NQR_line_MHz": 37.8}, "Te1": {"Vzz_1e21_V_per_m2": -16.2, "asymmetry": 0.77}, "Te2": {"Vzz_1e21_V_per_m2": 13.8, "asymmetry": 0.32}}}, "ground_state": {"method": "r²SCAN+rVV10", "program": "dft", "energy_above_hull_meV_per_atom": 0, "magnetic_order": "none"}, "notes_on_the_results": {"notes": ["By Löwdin's projections, Cu's d orbitals hold 9.80 electrons, and dxy + dx²−y² − (dxz + dyz)/2 − dz² is −0.02, with z along the axis of Vzz. These counts move charge from anions to cations, so they compare only between sites with like neighbours, and to about 0.03 electron. A positive imbalance makes Vzz more positive, but uneven p orbitals, which aren't counted, often outweigh it.", "Where the asymmetry is near 1, Vzz's sign and axis say little."]}, "run_times": {"this_property": ["r²SCAN+rVV10 single point with electric field gradients (12 atoms, 120 k-points): 58 s on 4 vCPUs (Intel Xeon).", "r²SCAN+rVV10 single point (12 atoms, 120 k-points): 75 s on 4 vCPUs (AMD EPYC).", "Together these used 8.9 vCPU-minutes."]}}